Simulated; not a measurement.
{"material": "amorphous Ge₃₃As₂₇Te₂₂Se₁₈", "family": "selector and phase-change alloys", "design": {"base": "Ge", "second": "Se", "second_percent": 18, "third": "Te", "third_percent": 22, "fourth": "As", "fourth_percent": 27}, "nominal_atomic_percent": {"As": 27.0, "Ge": 33.0, "Se": 18.0, "Te": 22.0}, "method": "One cell of this glass, which learned potentials quenched from the melt and DFT then relaxed. One cell's values scatter about the glass's. The melts were cooled under a load, which was chosen to bring six trial glasses near their measured densities. So fast a quench leaves more disorder than a real glass has, and the composition may really crystallise or unmix. VASP then calculated the cells in r²SCAN+rVV10 at one k-point, without spin. A cell counts as relaxed if no force is over 0.15 eV/Å. A learned potential proposes how the ions follow a strain or a field, and directions in which it slides are pinned. That can leave one cell's modulus a fifth too high. The moduli are Voigt's averages, an upper bound. Neighbours are counted within 0.4 Å of the sum of their covalent radii but not across four-membered rings, and their means are over the atoms. The mean bond length averages each kind of bond's median. The formation energy is from the elements' crystals and molecules, whose runs had their own cutoff and k-meshes, with no correction. The electrons' responses are plain r²SCAN's. The spectrum is of independent electrons on a finer mesh, with the empty bands raised by HSE06's shift. Tauc's line is fitted where α is 100,000 to 400,000 per cm. The index is at 1550 nm, from that spectrum alone. The index leaves out the defects' absorption, below the Tauc gap or under 0.25 eV in r²SCAN. A nearly gapless cell's index can be a fifth from the others'.", "check_against_measurements": {"summary": "Against measurements on chalcogenide films and glasses, this method's mean error, and its root-mean-square error in a change, were: density 3% low and 4% (32 cases, and 1 with no value); Young's modulus 14% low and 20% (32 cases); index 7% high and 11% (18 cases); dielectric constant κ 4% high and 24% (8 cases, and 2 with no value); Tauc gap 22% low and 29% (27 cases). Over amorphous materials of all sorts, they were 1% high and 2% for 50 bond lengths, and 1% high and 13% for 53 coordination numbers. Between like materials the Tauc gap did no better than predicting no change. There were too few cases to judge dielectric constant κ. No formation energy or thermal conductivity was compared.", "properties": {"density": {"bar": "met", "least_change_taken_as_resolved": "10%"}, "Young's modulus": {"bar": "missed, with an error in a change of 20%, against a bar of 13% and 44% for predicting no change", "least_change_taken_as_resolved": "22%"}, "refractive index": {"bar": "missed, with an error in a change of 11%, against a bar of 3.5% and 22% for predicting no change", "least_change_taken_as_resolved": "13%"}, "mean bond length": {"bar": "missed, with an error in a change of 2.7% among films, against a bar of 2% and 22% for predicting no change", "least_change_taken_as_resolved": "4%"}, "mean coordination number": {"bar": "missed, with an error in a change of 13% (15% among films), against a bar of 10% and 69% for predicting no change", "least_change_taken_as_resolved": "17%"}}, "failed": {"Tauc gap, between like materials": "an error in a change of 29%, against a bar of 9% and 24% for predicting no change"}}, "atoms_in_the_cell": {"As": 26, "Ge": 33, "Se": 18, "Te": 22}, "density_g_per_cm3": 5.171, "youngs_modulus_gpa": 32.774, "mean_coordination": 2.949, "mean_bond_length_angstrom": 2.547, "formation_energy_ev_per_atom": 0.008, "bulk_modulus_gpa": 23.172, "shear_modulus_gpa": 12.961, "failures": [], "structure_from_the_learned_potential": {"cubic_cell_side_angstrom": 13.949, "positions_angstrom": {"As": [[3.115, 8.11, 3.836], [11.939, 6.522, 2.063], [6.356, 1.818, 6.932], [12.414, 11.117, 8.605], [3.652, 4.81, 11.905], [7.791, 2.259, 4.96], [12.842, 7.354, 12.71], [4.508, 13.811, 3.969], [7.947, 4.552, 5.889], [6.162, 9.613, 10.009], [12.64, 3.021, 2.946], [1.258, 2.887, 13.178], [10.424, 2.833, 8.012], [2.509, 0.398, 2.558], [3.701, 9.251, 9.792], [4.753, 13.923, 7.265], [4.338, 9.595, 5.423], [13.004, 5.347, 0.182], [1.872, 4.977, 10.155], [8.747, 6.724, 8.738], [9.56, 8.269, 10.431], [5.56, 13.94, 9.773], [7.546, 1.322, 8.993], [13.924, 1.964, 9.372], [13.916, 3.664, 11.155], [11.502, 1.073, 3.965]], "Ge": [[13.47, 13.06, 12.505], [3.149, 6.094, 5.296], [13.41, 1.985, 0.769], [13.161, 13.928, 5.435], [8.044, 6.221, 0.835], [4.443, 2.492, 10.956], [0.829, 3.067, 4.148], [12.847, 3.438, 7.484], [2.915, 9.707, 7.481], [6.724, 11.848, 9.165], [6.807, 13.863, 12.358], [5.139, 4.015, 7.49], [10.711, 6.79, 7.123], [11.107, 13.244, 1.433], [5.857, 7.712, 6.173], [2.3, 6.239, 13.743], [5.902, 12.481, 2.399], [7.247, 8.547, 8.007], [11.347, 6.637, 10.89], [7.557, 3.528, 12.609], [13.161, 9.927, 6.558], [4.759, 7.687, 1.998], [3.226, 11.866, 4.875], [9.984, 1.606, 5.909], [11.839, 13.248, 7.489], [6.862, 8.975, 2.109], [10.088, 10.259, 8.933], [10.963, 4.108, 13.594], [6.552, 5.941, 4.31], [13.55, 11.581, 4.646], [12.782, 9.845, 0.987], [8.339, 12.311, 13.748], [3.557, 0.12, 0.346]], "Se": [[11.623, 8.373, 5.57], [1.199, 1.258, 5.712], [8.68, 1.443, 11.972], [4.015, 6.771, 7.467], [6.288, 12.088, 6.807], [13.711, 13.552, 1.025], [10.688, 11.927, 13.293], [9.744, 13.205, 6.376], [1.527, 11.225, 3.278], [11.487, 1.807, 13.325], [6.723, 10.645, 3.737], [8.425, 7.46, 3.094], [8.963, 12.067, 10.051], [0.938, 8.404, 7.199], [9.975, 4.709, 11.505], [8.806, 9.988, 6.93], [4.529, 4.158, 5.027], [3.686, 8.256, 13.942]], "Te": [[7.496, 9.753, 13.667], [5.638, 1.703, 0.127], [8.288, 13.584, 2.12], [1.242, 7.303, 11.428], [4.619, 11.726, 0.196], [10.414, 5.041, 5.205], [2.704, 3.004, 2.345], [3.081, 2.594, 8.529], [2.78, 11.452, 10.837], [11.405, 0.926, 9.578], [6.732, 3.829, 9.998], [9.215, 3.923, 1.56], [11.505, 11.032, 3.083], [10.595, 8.288, 0.559], [5.561, 6.361, 11.077], [2.056, 0.574, 12.166], [2.099, 12.204, 7.26], [12.706, 5.959, 8.685], [5.606, 5.23, 1.651], [0.634, 10.655, 12.904], [0.689, 5.33, 5.427], [0.143, 7.97, 2.349]]}}, "structure_relaxed_by_dft": {"cubic_cell_side_angstrom": 14.015, "positions_angstrom": {"As": [[3.157, 8.133, 3.816], [12.017, 6.474, 2.139], [6.44, 1.942, 7.065], [12.471, 11.179, 8.641], [3.644, 4.828, 11.953], [7.766, 2.319, 5.025], [12.881, 7.381, 12.823], [4.563, 13.881, 4.002], [7.896, 4.657, 5.868], [6.184, 9.746, 10.085], [12.706, 2.954, 2.973], [1.255, 2.889, 13.243], [10.538, 2.921, 7.932], [2.539, 0.386, 2.605], [3.74, 9.28, 9.842], [4.896, 0.024, 7.266], [4.405, 9.627, 5.379], [13.088, 5.349, 0.186], [1.828, 4.978, 10.213], [8.73, 6.833, 8.891], [9.697, 8.348, 10.52], [5.629, 0.029, 9.795], [7.659, 1.408, 9.151], [13.99, 2.004, 9.406], [13.917, 3.679, 11.245], [11.582, 1.017, 3.97]], "Ge": [[13.488, 13.089, 12.48], [3.255, 6.051, 5.209], [13.485, 1.955, 0.761], [13.248, 13.981, 5.49], [8.037, 6.222, 0.729], [4.464, 2.499, 11.013], [0.846, 3.096, 4.154], [12.98, 3.495, 7.509], [2.971, 9.676, 7.46], [6.791, 11.943, 9.183], [6.798, 13.87, 12.429], [5.073, 4.105, 7.578], [10.699, 6.827, 7.25], [11.208, 13.279, 1.47], [6.031, 7.782, 6.12], [2.317, 6.268, 13.784], [6.009, 12.561, 2.421], [7.217, 8.639, 8.104], [11.428, 6.631, 10.988], [7.51, 3.371, 12.729], [13.207, 9.952, 6.606], [4.714, 7.76, 1.879], [3.306, 11.889, 4.872], [10.032, 1.65, 5.878], [11.902, 13.328, 7.528], [6.835, 9.009, 2.075], [10.154, 10.33, 8.992], [10.997, 4.141, 13.686], [6.454, 5.972, 4.171], [13.667, 11.618, 4.723], [12.873, 9.883, 0.997], [8.428, 12.269, 13.727], [3.549, 0.078, 0.354]], "Se": [[11.655, 8.381, 5.663], [1.171, 1.325, 5.769], [8.703, 1.326, 12.082], [4.102, 6.885, 7.356], [6.484, 12.259, 6.819], [13.788, 13.574, 0.952], [10.829, 11.893, 13.411], [9.779, 13.339, 6.449], [1.557, 11.261, 3.319], [11.553, 1.837, 13.381], [6.777, 10.673, 3.737], [8.347, 7.421, 3.051], [8.999, 12.11, 10.15], [0.912, 8.451, 7.319], [9.961, 4.83, 11.643], [8.852, 10.033, 7.018], [4.461, 3.984, 5.121], [3.54, 8.383, 13.949]], "Te": [[7.494, 9.708, 13.686], [5.623, 1.703, 0.186], [8.382, 13.654, 2.031], [1.198, 7.307, 11.493], [4.66, 11.737, 0.282], [10.418, 5.049, 5.316], [2.707, 2.966, 2.314], [3.068, 2.573, 8.649], [2.718, 11.509, 10.767], [11.474, 0.963, 9.58], [6.77, 3.847, 10.133], [9.291, 4.016, 1.635], [11.612, 11.099, 3.129], [10.678, 8.266, 0.675], [5.471, 6.494, 11.2], [2.028, 0.591, 12.225], [2.211, 12.232, 7.232], [12.756, 6.019, 8.753], [5.476, 5.299, 1.41], [0.754, 10.72, 12.857], [0.71, 5.428, 5.312], [0.086, 8.018, 2.497]]}}, "run_times": ["melt and quench on a learned NEP in LAMMPS, and an anneal on PET-MAD-S 1.6, 6 runs (96 to 101 atoms): 998 to 1,071 s each on 4 vCPUs (AMD EPYC).", "r²SCAN+rVV10 relaxation in VASP, 6 runs (96 to 101 atoms): 280 to 1,519 s each on 16 vCPUs (AMD EPYC, Intel Xeon).", "r²SCAN response to a field in VASP, 3 runs (96 to 101 atoms): 1,655 to 2,919 s each on 16 vCPUs (AMD EPYC, Intel Xeon).", "r²SCAN+rVV10 force constants in VASP, 2 runs (96 to 101 atoms): 403 to 632 s each on 16 vCPUs (Intel Xeon).", "r²SCAN+rVV10 elastic constants in VASP, 6 runs (96 to 101 atoms): 603 to 1,256 s each on 16 vCPUs (AMD EPYC, Intel Xeon).", "HSE06 levels in VASP, 4 runs (96 to 101 atoms): 140 to 245 s each on 16 vCPUs (AMD EPYC, Intel Xeon).", "r²SCAN optical spectrum in VASP, 4 runs (96 to 101 atoms): 354 to 588 s each on 16 vCPUs (AMD EPYC, Intel Xeon).", "r²SCAN+rVV10 force constants in VASP, with no result: 306 s on 16 vCPUs (AMD EPYC).", "r²SCAN response to a field in VASP, with no result: 88 s on 16 vCPUs (AMD EPYC)."]}